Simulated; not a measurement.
{"material": "amorphous SiO₂/largely crystalline HfO₂ with an oxide layer of 75% Sn and 25% Ge", "family": "dipole layers between amorphous silica and largely crystalline hafnia", "design": {"dopant": "Sn", "codopant": "Ge", "share": 25}, "added_cations_1e14_per_cm2": {"Ge": 1.81, "Sn": 5.44}, "method": "Learned potentials made this structure. NEP89 quenched the two films, and PET-MAD relaxed them, and then, with every mass set to 25 u, melted the middle of the stack at 5000 K, held it at 3200 K for 4.5 ps, cooled it to 1400 K in 9 ps and then to 100 K, and relaxed it. r²SCAN at 500 eV (PAW, Γ point, dipole correction) then relaxed it for up to 12 steps, towards 0.12 eV/Å. Atoms tagged 0 stayed where the potentials put them, and those tagged 2 moved as one body. The undoped stacks' and crystalline oxides' values were calculated beforehand in the DFT code, with the same PAW files. A threshold shift is the vacuum step of a blank, which is the same stack with a layer of HfO₂, less this stack's.", "check_against_measurements": "This method missed its check: for six elements, differences between mean shifts were 0.32 V off, where 0.25 was allowed and predicting no change gives 0.44. That supports a large change's direction, and not its size. The other quantities are unchecked. No measured shift was compared for Ge. No measured shift was compared for Sn.", "limits": "There is no silicon channel, gate metal or fixed charge, and the layer was put at the interface by hand. The potentials have no explicit long-range electrostatics. PET-MAD's energies favour large dipoles more than r²SCAN's do, so it probably exaggerates differences between layers. The slab's free faces can set its gap. The melt's height is fixed by an assumed volume for each oxide, which the added thickness mostly repeats.", "note": "This is one small glass. Its step scatters from glass to glass by 0.6 to 1.2 V, depending on the layer, so only the mean of many is a prediction. A state's shares are as the DFT code divides it among the atoms, and another division would give other shares.", "zero_of_the_shifts": "The blank only adds HfO₂ to HfO₂, which should shift nothing, yet its vacuum step lies 0.26 ± 0.05 V from that of the stack with no layer, for an unknown cause. So the zero of these shifts is unsure by about that much, and those from the blank were mostly more negative than the measured ones.", "threshold_shift_of_all_cells_V": {"mean": 0.03, "standard_error": 0.074, "cells": 123, "mean_from_the_stack_with_no_layer": 0.295}, "r2SCAN": {"vacuum_step_hafnia_less_silica_eV": -1.253, "slab_gap_eV": 2.415, "highest_filled_state_shares": {"O": 0.96, "Si": 0.01, "Hf": 0.02, "Sn": 0.01, "Ge": 0.0}, "lowest_empty_state_shares": {"O": 0.58, "Si": 0.02, "Hf": 0.04, "Sn": 0.32, "Ge": 0.03}, "threshold_shift_V": -0.24, "largest_force_left_eV_per_angstrom": 0.093, "dopants": {"Ge": {"effective_coordination_number": 3.96, "oxygen_bond_angstrom": 1.757, "share_of_its_oxygens_on_Si": 0.38, "share_of_its_oxygens_on_Hf": 0.25}, "Sn": {"effective_coordination_number": 4.9, "oxygen_bond_angstrom": 2.041, "share_of_its_oxygens_on_Si": 0.21, "share_of_its_oxygens_on_Hf": 0.58}}, "Si_O_Si_bridges": 45, "oxygens_on_one_Si": 7, "O_O_bonds": 0}, "HSE06_on_that_structure": {"vacuum_step_hafnia_less_silica_eV": -1.302, "slab_gap_eV": 3.474}, "structure_from_the_learned_potentials": {"cell_angstrom": [10.5, 10.5, 29.0], "elements": "O Si Si O O Si Si O O Si O O Si O O O O O Si O O O O O O O O O Si O O Si O O O Si Si O O O Si O O O Si O O Si O O Si Si Si O Si O O O O Si O O Si Si Si O Si Si O O O O Hf Hf O Hf Hf O O O Hf Hf O O O O O O O O O O Hf O O O Hf Hf Hf O O O O O O Hf O Hf O O O O O O O O O Hf Hf Hf O O O Hf O O O Hf O O Hf Hf Hf O O Hf O O Hf O O Hf O Hf Sn O Sn O O O O Ge O Sn O O O O O Sn O O O Sn Sn O Ge O", "tags": "100010111110100100110000101010101110111100001000010111000110101000100110121112112212122212122221121221112221121211222221211111121211212222111122111111111111111111111111", "positions_angstrom": [[7.298, 10.42, 9.445], [2.773, 7.508, 6.002], [5.548, 6.995, 6.806], [3.584, 1.217, 7.747], [1.431, 2.867, 8.718], [3.217, 6.475, 8.512], [0.666, 4.011, 9.651], [3.232, 5.644, 12.413], [3.904, 2.948, 9.652], [1.875, 10.043, 10.93], [8.307, 2.406, 9.303], [2.497, 7.604, 7.601], [2.144, 4.462, 12.191], [8.548, 8.969, 5.844], [0.393, 4.509, 6.58], [8.356, 8.954, 11.597], [6.854, 7.806, 7.318], [10.115, 5.268, 8.943], [2.8, 1.949, 9.023], [0.779, 0.075, 11.991], [9.142, 8.653, 8.414], [6.147, 5.694, 6.044], [2.276, 0.732, 5.614], [8.913, 0.657, 7.381], [1.777, 4.693, 10.613], [10.33, 0.14, 5.237], [9.806, 10.478, 9.838], [8.212, 4.478, 7.288], [8.398, 10.27, 10.638], [4.796, 1.503, 5.464], [10.444, 3.083, 10.79], [2.027, 4.667, 6.534], [3.109, 6.877, 10.056], [8.023, 1.101, 11.526], [5.02, 5.207, 10.411], [0.05, 9.358, 8.835], [5.247, 3.826, 9.559], [2.559, 3.065, 12.802], [3.892, 1.023, 14.71], [5.733, 10.041, 12.738], [6.69, 4.342, 6.745], [7.545, 0.778, 5.121], [4.416, 7.71, 5.85], [2.776, 3.269, 6.124], [10.086, 3.278, 12.376], [5.593, 3.934, 7.887], [2.401, 5.958, 5.566], [9.656, 5.201, 7.396], [9.346, 6.672, 6.785], [8.475, 3.497, 12.101], [8.824, 0.057, 5.849], [4.116, 6.314, 11.203], [10.477, 0.301, 13.408], [1.195, 8.91, 9.928], [1.202, 10.078, 5.942], [2.55, 5.073, 8.022], [4.798, 6.534, 8.166], [7.682, 8.679, 14.446], [4.945, 7.556, 11.854], [6.364, 1.635, 5.878], [6.314, 3.096, 10.557], [6.475, 1.238, 7.46], [7.808, 2.591, 10.88], [3.366, 1.736, 6.231], [7.773, 1.135, 8.443], [0.888, 9.844, 7.532], [4.499, 8.983, 12.532], [8.456, 7.984, 7.11], [6.737, 3.186, 5.633], [3.219, 9.508, 11.672], [6.678, 2.108, 14.807], [1.851, 8.677, 5.348], [6.26, 0.377, 18.182], [4.542, 2.196, 23.454], [8.289, 1.314, 16.934], [1.073, 3.25, 19.762], [1.121, 8.527, 19.716], [2.791, 1.048, 23.878], [1.018, 10.055, 18.308], [9.567, 9.857, 20.052], [2.789, 10.114, 22.35], [6.295, 10.112, 22.349], [2.457, 1.952, 19.45], [4.542, 3.449, 21.872], [1.021, 4.507, 18.136], [6.294, 8.74, 23.818], [9.792, 8.738, 23.83], [8.053, 8.701, 21.867], [1.124, 0.215, 14.615], [2.79, 6.3, 23.879], [2.787, 9.389, 16.367], [4.542, 0.725, 22.063], [9.79, 4.859, 22.355], [8.042, 5.977, 22.059], [6.293, 1.047, 23.877], [2.759, 9.825, 20.241], [8.092, 3.33, 19.755], [4.542, 7.447, 23.45], [6.335, 5.705, 18.084], [1.034, 8.701, 21.867], [8.044, 3.451, 21.87], [2.912, 7.358, 19.785], [8.154, 6.879, 18.378], [6.336, 9.818, 20.166], [1.041, 0.728, 22.061], [2.789, 4.86, 22.357], [4.541, 5.974, 22.064], [2.8, 0.655, 18.076], [9.427, 6.41, 16.33], [6.294, 3.489, 23.825], [8.491, 4.268, 17.925], [8.044, 0.728, 22.058], [1.088, 7.116, 18.126], [1.282, 6.919, 14.931], [1.041, 3.45, 21.874], [2.788, 8.74, 23.818], [6.292, 6.299, 23.877], [8.044, 2.195, 23.452], [6.292, 4.861, 22.354], [9.937, 5.898, 18.471], [4.543, 8.699, 21.867], [9.821, 9.198, 16.527], [5.84, 10.065, 15.854], [9.63, 0.297, 18.237], [4.51, 9.827, 18.29], [7.031, 1.758, 19.289], [9.808, 4.605, 20.198], [8.044, 7.447, 23.45], [9.496, 3.908, 14.964], [9.788, 3.487, 23.828], [7.961, 8.313, 19.823], [2.16, 2.121, 14.671], [1.038, 7.448, 23.451], [2.562, 4.677, 20.231], [9.789, 6.295, 23.879], [9.792, 10.109, 22.352], [9.792, 1.044, 23.879], [1.04, 5.976, 22.063], [4.53, 8.588, 19.848], [1.92, 1.681, 16.634], [6.65, 4.677, 19.95], [2.634, 5.748, 18.591], [2.792, 3.49, 23.83], [1.041, 2.194, 23.456], [1.0, 8.81, 15.485], [0.165, 2.082, 13.332], [8.111, 7.987, 16.443], [8.993, 6.546, 13.228], [6.054, 7.314, 19.552], [0.523, 4.629, 12.884], [10.37, 8.969, 13.616], [4.14, 9.849, 15.326], [8.899, 0.474, 13.852], [10.197, 5.754, 14.608], [7.838, 9.476, 18.041], [2.364, 0.793, 10.031], [4.746, 1.614, 17.428], [3.934, 8.691, 14.045], [3.347, 3.616, 15.326], [4.985, 2.749, 15.822], [6.346, 4.024, 16.581], [6.426, 7.035, 16.541], [4.394, 5.578, 17.853], [8.142, 3.165, 16.197], [6.98, 0.168, 14.194], [9.929, 2.055, 19.21], [8.834, 8.258, 13.137], [9.898, 7.352, 19.993]]}, "structure_after_r2SCAN": {"cell_angstrom": [10.5, 10.5, 29.0], "elements": "O Si Si O O Si Si O O Si O O Si O O O O O Si O O O O O O O O O Si O O Si O O O Si Si O O O Si O O O Si O O Si O O Si Si Si O Si O O O O Si O O Si Si Si O Si Si O O O O Hf Hf O Hf Hf O O O Hf Hf O O O O O O O O O O Hf O O O Hf Hf Hf O O O O O O Hf O Hf O O O O O O O O O Hf Hf Hf O O O Hf O O O Hf O O Hf Hf Hf O O Hf O O Hf O O Hf O Hf Sn O Sn O O O O Ge O Sn O O O O O Sn O O O Sn Sn O Ge O", "tags": "100010111110100100110000101010101110111100001000010111000110101000100110121112112212122212122221121221112221121211222221211111121211212222111122111111111111111111111111", "positions_angstrom": [[7.272, 10.398, 9.379], [2.773, 7.508, 6.002], [5.548, 6.995, 6.806], [3.584, 1.217, 7.747], [1.398, 2.847, 8.71], [3.217, 6.475, 8.512], [0.633, 3.998, 9.638], [3.277, 5.536, 12.362], [3.862, 2.94, 9.639], [1.851, 10.0, 10.902], [8.298, 2.389, 9.322], [2.497, 7.604, 7.601], [2.164, 4.388, 12.084], [8.548, 8.969, 5.844], [0.393, 4.509, 6.58], [8.28, 8.863, 11.382], [6.854, 7.806, 7.318], [10.115, 5.268, 8.943], [2.767, 1.93, 9.018], [0.774, 0.017, 11.984], [9.142, 8.653, 8.414], [6.147, 5.694, 6.044], [2.276, 0.732, 5.614], [8.913, 0.657, 7.381], [1.744, 4.726, 10.55], [10.33, 0.14, 5.237], [9.797, 10.498, 9.816], [8.212, 4.478, 7.288], [8.365, 10.236, 10.553], [4.796, 1.503, 5.464], [10.422, 3.083, 10.79], [2.027, 4.667, 6.534], [3.108, 6.851, 10.058], [7.935, 1.026, 11.497], [5.043, 5.174, 10.369], [0.05, 9.358, 8.835], [5.226, 3.784, 9.537], [2.502, 2.91, 12.518], [3.761, 0.952, 14.527], [5.659, 10.086, 12.466], [6.69, 4.342, 6.745], [7.545, 0.778, 5.121], [4.416, 7.71, 5.85], [2.776, 3.269, 6.124], [10.052, 3.237, 12.383], [5.593, 3.934, 7.887], [2.401, 5.958, 5.566], [9.656, 5.201, 7.396], [9.346, 6.672, 6.785], [8.438, 3.423, 12.087], [8.824, 0.057, 5.849], [4.135, 6.262, 11.17], [10.402, 0.131, 13.383], [1.155, 8.862, 9.92], [1.202, 10.078, 5.942], [2.55, 5.073, 8.022], [4.798, 6.534, 8.166], [7.497, 8.658, 14.102], [4.989, 7.506, 11.765], [6.364, 1.635, 5.878], [6.26, 3.017, 10.543], [6.475, 1.238, 7.46], [7.754, 2.541, 10.88], [3.366, 1.736, 6.231], [7.773, 1.135, 8.443], [0.888, 9.844, 7.532], [4.503, 8.935, 12.399], [8.456, 7.984, 7.11], [6.737, 3.186, 5.633], [3.185, 9.415, 11.593], [6.516, 2.182, 14.408], [1.851, 8.677, 5.348], [6.117, 0.554, 17.8], [4.339, 2.374, 22.995], [8.05, 1.445, 16.568], [0.88, 3.449, 19.305], [0.907, 8.737, 19.269], [2.588, 1.225, 23.419], [0.837, 10.235, 17.838], [9.422, 10.008, 19.633], [2.586, 10.291, 21.892], [6.091, 10.29, 21.89], [2.285, 2.147, 19.145], [4.339, 3.627, 21.413], [0.808, 4.722, 17.647], [6.091, 8.917, 23.36], [9.589, 8.916, 23.371], [7.85, 8.879, 21.408], [1.021, 0.076, 14.594], [2.586, 6.478, 23.42], [2.751, 9.315, 16.207], [4.339, 0.902, 21.604], [9.586, 5.036, 21.896], [7.838, 6.155, 21.6], [6.09, 1.225, 23.418], [2.557, 10.018, 19.76], [7.926, 3.486, 19.322], [4.338, 7.624, 22.992], [6.103, 5.794, 17.649], [0.83, 8.878, 21.408], [7.841, 3.629, 21.411], [2.677, 7.552, 19.264], [7.912, 6.979, 17.98], [6.141, 9.944, 19.75], [0.838, 0.906, 21.603], [2.585, 5.038, 21.898], [4.337, 6.152, 21.605], [2.666, 0.841, 17.799], [9.206, 6.545, 15.917], [6.09, 3.666, 23.366], [8.293, 4.404, 17.471], [7.841, 0.905, 21.6], [0.88, 7.418, 17.51], [1.236, 6.896, 14.754], [0.837, 3.627, 21.416], [2.584, 8.918, 23.36], [6.088, 6.477, 23.419], [7.841, 2.372, 22.994], [6.088, 5.038, 21.895], [9.718, 6.056, 18.0], [4.34, 8.877, 21.408], [9.576, 9.26, 16.275], [5.818, 10.168, 15.614], [9.431, 0.451, 17.833], [4.376, 10.016, 17.9], [6.919, 1.872, 18.957], [9.615, 4.781, 19.739], [7.84, 7.624, 22.991], [9.359, 3.961, 14.6], [9.584, 3.664, 23.37], [7.732, 8.432, 19.404], [2.019, 2.031, 14.416], [0.835, 7.625, 22.992], [2.333, 4.909, 19.737], [9.585, 6.473, 23.42], [9.589, 10.286, 21.894], [9.588, 1.221, 23.421], [0.836, 6.153, 21.604], [4.337, 8.724, 19.404], [1.737, 1.866, 16.389], [6.452, 4.808, 19.486], [2.424, 5.945, 18.078], [2.588, 3.667, 23.371], [0.838, 2.371, 22.998], [0.888, 8.684, 15.599], [0.124, 2.004, 13.293], [7.86, 8.119, 16.085], [8.948, 6.474, 12.91], [5.832, 7.442, 19.13], [0.573, 4.561, 12.84], [10.214, 8.883, 13.507], [4.093, 9.808, 15.178], [8.841, 0.468, 13.799], [10.158, 5.791, 14.33], [7.635, 9.608, 17.685], [2.328, 0.75, 9.996], [4.61, 1.829, 17.114], [4.046, 8.616, 13.928], [3.171, 3.636, 14.935], [4.824, 2.825, 15.421], [6.16, 4.161, 16.11], [6.172, 7.183, 16.175], [4.17, 5.639, 17.398], [7.941, 3.266, 15.766], [6.898, 0.226, 13.885], [9.763, 2.232, 18.766], [8.733, 8.174, 12.909], [9.738, 7.505, 19.49]]}, "run_times": ["melt and quench of 2 cells with the learned potential PET-MAD, 64 runs (168 atoms): 3,478 to 8,667 s each on 4 vCPUs (AMD EPYC).", "r²SCAN relaxation, 128 runs (168 atoms): 98 to 833 s each on 16 vCPUs (AMD EPYC, Intel Xeon).", "HSE06 single point, 4 runs (168 atoms): 520 to 907 s each on 16 vCPUs (AMD EPYC, Intel Xeon)."]}